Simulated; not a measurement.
{"formula": "ZrPdAl", "space_group": "P6_3/mmc", "property": "Bader charges", "method": {"name": "r²SCAN, with Bader's analysis of the density", "program": "our DFT code", "known_error": "In our tests on over 100 crystals, our DFT code's and VASP's mean charges of an element differed by 0.01 e in the median, and by about 0.3 e at most, in perchlorates, where our DFT code's match a calculation with all the electrons."}, "notes": ["A Bader charge is not an oxidation state: in a salt it's usually smaller, and in an alloy it also counts how the atoms share the space.", "Our own script averages the atoms' charges, and gives any maximum of the density on a bond between two like atoms of a non-metal or metalloid to those atoms.", "Electrons between the atoms, as in an electride, count as an atom's unless the density has a maximum there."], "caution": "The crystal's structure or ground state is in some doubt; see the notes after the results.", "values": {"mean_charges_e": {"Zr": 1.22, "Pd": -2.05, "Al": 0.83}, "mean_basin_volumes_Å3": {"Zr": 14.9, "Pd": 24.8, "Al": 11.8}}, "structure": {"cell": {"a": 4.573, "c": 5.694}, "sites": [["Zr", "2a", 0, 0, 0], ["Pd", "2c", "1/3", "2/3", 0.25], ["Al", "2d", "1/3", "2/3", 0.75]], "relaxed_in": "r²SCAN", "starting_structure": "a calculated one from the Alexandria database"}, "ground_state": {"method": "r²SCAN", "program": "our DFT code", "energy_above_hull_meV_per_atom": 57, "magnetic_order": "none"}, "notes_on_the_results": {"notes": ["The remaining notes are on the crystal's structure and ground state.", "The crystal lies 57 meV per atom above another structure of this formula, one built by analogy with a form of ZrPtAl, in space group P-62c."]}, "run_times": {"this_property": ["Our DFT code, r²SCAN single point with Bader charges (6 atoms, 1,089 k-points): 19 s on 4 vCPUs (Intel Xeon)."]}}